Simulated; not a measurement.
{"formula": "Fe2PtO", "space_group": "C2", "property": "electric field gradients and quadrupole couplings", "method": {"name": "r²SCAN", "program": "dft", "known_error": "In our tests on 74 crystals, none a known magnet or with a U, 83 quadrupole couplings lay typically 10% from the measured ones, but small ones can be far off, and in four salts with nearly degenerate d orbitals Fe's Mössbauer splittings were mostly 1.6 to 3 times too large."}, "notes": ["The gradients are for atoms at rest. Vzz is the tensor's principal value of largest size. A coupling is the size of eQVzz/h, for the isotope's tabulated quadrupole moment Q (Stone, IAEA, INDC(NDS)-0833, 2021). A site's number counts its element's sites in the structure's order.", "Spin–orbit coupling is left out, which can move the gradients at and beside Pt. In our tests it moved some heavy elements' by next to nothing, and Bi's in Bi₂Se₃ by over half.", "The gradients are those of the magnetic state, whose order, uneven filling of the orbitals or slight distortion can give a site a gradient or an asymmetry that the structure's symmetry forbids. Where it makes a site's atoms differ, the largest is given. An NQR line leaves out the hyperfine field of that order, which would split it.", "The remaining notes are on the crystal's structure and ground state.", "r²SCAN can give a metal moments that are too large, or that the real one lacks, and can choose the wrong order."], "caution": "Some of these results are doubtful; see the notes after them.", "structure": {"cell": {"a": 7.548, "b": 6.978, "c": 5.186, "beta": 127.19}, "sites": [["Fe", "4c", 0.1455, 0, 0.4584], ["Fe", "4c", 0.2275, 0.3484, 0.9194], ["Pt", "2a", 0, 0.5754, 0], ["Pt", "2b", 0, 0.6683, 0.5], ["O", "2a", 0, 0.988, 0], ["O", "2b", 0, 0.224, 0.5]], "relaxed_in": "r²SCAN", "starting_structure": "a calculated one from the Alexandria database"}, "values": {"sites": {"Fe1": {"Vzz_1e21_V_per_m2": 3.07, "asymmetry": 0.74}, "Fe2": {"Vzz_1e21_V_per_m2": 5.47, "asymmetry": 0.3}, "Pt1": {"Vzz_1e21_V_per_m2": null}, "Pt2": {"Vzz_1e21_V_per_m2": null}, "O1": {"Vzz_1e21_V_per_m2": -3.38, "asymmetry": 0.29, "Vzz_axis": "along b", "isotope": "17O", "quadrupole_coupling_size_MHz": 2.09, "highest_NQR_line_MHz": 0.618}, "O2": {"Vzz_1e21_V_per_m2": -2.38, "asymmetry": 0.37, "Vzz_axis": "at 82° to its shortest bond (to Fe)", "isotope": "17O", "quadrupole_coupling_size_MHz": 1.47, "highest_NQR_line_MHz": 0.43}}}, "ground_state": {"method": "r²SCAN", "program": "dft", "energy_above_hull_meV_per_atom": 380, "magnetic_order": "ferromagnetic"}, "notes_on_the_results": {"notes": ["In 10²¹ V/m², Vzz comes out as −16.5 (asymmetry 0.93) at Pt1 and −15.7 (asymmetry 0.50) at Pt2. That isn't given as a value, since it's what is left of large parts that cancel, on which our codes have disagreed.", "By Löwdin's projections, O1's p orbital along the axis of Vzz holds 1.77 electrons, and the two across it 1.70 each on average; O2's p orbital along the axis of Vzz holds 1.76 electrons, and the two across it 1.70 each on average. These counts move charge from anions to cations, so they compare only between sites with like neighbours, and to about 0.03 electron. In our tests an imbalance of under 0.2 electron followed the gradient poorly.", "At Fe1 and Fe2, a coarser mesh of k-points may change the gradient by up to a quarter, or by 0.04 × 10²¹ V/m² where it is small.", "Where the asymmetry is near 1, Vzz's sign and axis say little.", "The remaining notes are on the crystal's structure and ground state.", "The crystal's relaxation began in space group I-42d with 8 atoms in the primitive cell, and didn't keep that symmetry."]}, "run_times": {"this_property": ["r²SCAN single point with electric field gradients, 2 runs (16 atoms, spin-polarised): 2.6 min (405 k-points) and 5.5 min (972 k-points) on 16 vCPUs (AMD EPYC).", "r²SCAN single point (16 atoms, 405 k-points, spin-polarised): 2.9 min on 16 vCPUs (AMD EPYC).", "Together these used 3.0 vCPU-hours."]}}